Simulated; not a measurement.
{"formula": "Y2TeSe2", "space_group": "Immm", "property": "point defect", "of": {"defect": "Te on Se's site"}, "method": {"name": "r²SCAN+rVV10 supercell at one k-point, searched from several starting structures in PBEsol, corrected for its size, and set against HSE06's band edges", "program": "VASP 6.6.1, with our DFT code for the band edges and the permittivity, and pydefect 0.10.1 for the correction", "known_error": "This sort of defect wasn't checked systematically, but donors' levels deeper than 0.1 eV were 0.4 eV from measured ones on average, and anion vacancies' 0.6 eV, and localised holes were up to 0.8 eV too deep; formation energies were 0.5 eV off for Schottky and Frenkel pairs, nearly all in halides, and a like calculation of neutral oxygen vacancies was 0.8 eV off."}, "notes": ["Charges from +4 to −2 were calculated, in a supercell of 50 atoms whose images lie 12.0 Å apart. There, at one mean-value k-point, away from Γ, VASP relaxed 27 defect structures with PBEsol, and then, with r²SCAN+rVV10, the best at each charge that the defect held. A relaxation stops, often at its first step in the second functional, once it is predicted to gain under 4 meV more in the first or 8 meV in the second, and that gain is counted. One that runs out of steps may have up to 50 meV left. The size correction (after Kumagai and Oba) uses a static permittivity of 11.9 to 16.4 by axis.", "The remaining notes are on the crystal's structure and ground state.", "The gap in r²SCAN+rVV10 is typically 20 to 30% too narrow, by our tests.", "With spin–orbit coupling a gap in r²SCAN+rVV10 is usually too narrow, so it needn't be nearer the real one than the gap without."], "caution": "Some of these results are doubtful; see the notes after them.", "structure": {"cell": {"a": 4.225, "b": 5.631, "c": 13.301}, "sites": [["Y", "4i", 0, 0, 0.1658], ["Te", "2b", 0, 0.5, 0.5], ["Se", "4j", 0.5, 0, 0.3096]], "relaxed_in": "r²SCAN+rVV10", "starting_structure": "a calculated one, made by putting other elements into a structure from the Materials Project or the Crystallography Open Database and relaxing it with the learned potential PET-OMat"}, "values": {"host_band_gap_eV": 2.14, "stable_charges": [1, 0], "transition_levels": [{"charges": "+1/0", "above_valence_band_eV": 0.1, "below_conduction_band_eV": 2.04, "kind": "hole localised at the defect"}], "formation_energy_with_fermi_level_at_valence_band_top_eV": {"+4": 0.64, "+1": 0.03, "0": 0.13}, "formation_energy_with_fermi_level_in_mid_gap_eV": 0.13, "growth_for_these_energies": {"favours_the_defect": "most", "chemical_potentials_from_elements_at_0_K_eV": {"Te": -0.08, "Se": -0.92}, "in_equilibrium_with": ["the phases into which the crystal would decompose, in its place", "solid Y₂Se₃ from the Materials Project", "solid Y₂Te₃ from the Materials Project"]}, "unpaired_electrons": {"+1": 1, "0": 0}}, "ground_state": {"method": "r²SCAN+rVV10", "program": "our DFT code", "energy_above_hull_meV_per_atom": 14, "magnetic_order": "none"}, "notes_on_the_results": {"notes": ["Aligned by the mean electrostatic potential, HSE06's valence-band top lies 0.25 eV below r²SCAN+rVV10's, and its conduction-band bottom 0.15 eV above r²SCAN+rVV10's, whose gap is 1.74 eV with the supercell's settings. These values leave out spin–orbit coupling, which narrows the ground state's gap by 0.15 eV. Unless it is said below, a deep level stays put while those edges move, so its depth changes by that edge's shift.", "At the level (+1/0) the hole is localised on a pair of Te that were 4.28 Å apart. Its energy is taken from the orbital that it empties, in the distorted cell with that orbital filled, since r²SCAN would spread it out, and moves with the valence-band top from r²SCAN to HSE06.", "At a charge of 0, it has 4 Y at 2.96 to 3.06 Å, where Se had 4 Y at 2.84 Å, and lies 0.3 Å off the site. At a charge of +1 the defect has the localised hole. It is shared by two Te, which close from 4.28 to 3.89 Å and hold 43% and 18% of its orbital.", "At a charge of +2 it or the atoms near it can rearrange, but the best such structure that was found misses being stable by 0.28 eV where it comes nearest: it has 1 Te at 2.87 Å and 3 Y at 3.03 to 3.25 Å, where Se had 4 Y at 2.84 Å (of which 1 Y is now 3.61 Å away), and lies 0.7 Å off the site, and one Te atom has moved 1.1 Å towards the defect's site.", "These energies put the crystal 14 meV per atom above its competing phases of other formulas, which is within the functional's error, so it is taken as level with them, which narrows the chemical potentials' range or fixes them.", "These further numbers aren't settled. The distortion that traps the hole costs 0.38 eV, so that its light would peak at 1.66 eV.", "These numbers aren't settled, and are only for information. With the Fermi level at the valence-band top, the formation energy came out at 0.63 eV at a charge of +3 and 0.31 eV at +2.", "The size correction reaches 2.1 eV, so the energy at a charge of +4 is less sure. The level (+1/0) lies so near the valence-band top that the charge +1 may not be stable. An electron that might trap itself beside it wasn't sought. Only the nearest neighbours are listed, so longer bonds may be left out."]}, "run_times": {"this_property": ["Our DFT code, r²SCAN single point, 2 runs (5 atoms): 6 s (64 k-points) and 6 s (240 k-points) on 4 vCPUs.", "Our DFT code, r²SCAN single point with band energies, 2 runs (5 atoms, 64 k-points): 5 s (bands at 9 k-points) and 10 s (bands at 78 k-points) on 4 vCPUs.", "Our DFT code, HSE06 single point with band energies (5 atoms, 72 k-points, bands at 5 k-points): 83 s on 16 vCPUs (Intel Xeon).", "Our DFT code, r²SCAN single point with band energies (5 atoms, 135 k-points, bands at 4 k-points): 10 s on 4 vCPUs (Intel Xeon).", "Our DFT code, r²SCAN DFPT Γ-point phonons, permittivity and Born charges with their ground state (5 atoms, 96 k-points, further k-points of its own for the field's response): 27 s on 16 vCPUs (Intel Xeon).", "pydefect, finite-size charge corrections, 34 runs: 2 to 5 s each on 4 vCPUs, summing to 90 s.", "Its runs, timed or not, include those on the perfect crystal, and any on an element, but not those behind its hull of competing phases."]}}